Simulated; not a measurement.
{"formula": "Sc6CBi2", "space_group": "Fm-3m", "property": "a calculation that gave no result", "of": {"calculation": "magnetocrystalline anisotropy", "settings": {"functional": "r2SCAN", "self-consistent": false}}, "method": {"name": "magnetocrystalline anisotropy, for the crystal as relaxed in r²SCAN", "program": "dft"}, "notes": ["The remaining notes are on the crystal's structure and ground state.", "r²SCAN can give a metal moments that are too large, or that the real one lacks, and can choose the wrong order."], "structure": {"cell": {"a": 9.143}, "sites": [["Sc", "24e", 0.2488, 0, 0], ["C", "4a", 0, 0, 0], ["Bi", "8c", 0.25, 0.25, 0.25]], "relaxed_in": "r²SCAN", "starting_structure": "a calculated one from the Alexandria database"}, "ground_state": {"method": "r²SCAN", "program": "dft", "energy_above_hull_meV_per_atom": 68, "magnetic_order": "ferromagnetic"}, "notes_on_the_results": {"notes": ["No orbital moments are given, since the spins' response to spin–orbit coupling could not be solved. By its cubic symmetry the crystal has no anisotropy of second order."]}, "run_times": {"this_calculation": ["r²SCAN single point with force-theorem magnetic anisotropy, stopped by an error (9 atoms, 6×6×6 k-mesh, spin-polarised): 11 s on 16 vCPUs (AMD EPYC)."]}}